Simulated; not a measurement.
{"formula": "ZrZn2Ge2", "space_group": "Cmcm", "property": "orbital make-up of the electronic states", "method": {"name": "r²SCAN, with Löwdin's projections of the states", "program": "our DFT code", "known_error": "In our tests on 61 crystals, our DFT code and VASP agreed within 0.05 eV on a centre and 1 point on a share nine times in ten, but another choice of orbitals often changes a share by 10 to 60% of itself, and typically moves a centre by 0.1 eV, or by 0.3 for an early metal's d and 0.7 for a metal's p."}, "notes": ["Our DFT code projects the states on free atoms' orbitals, made orthogonal by Löwdin's method, and our own script averages over energy, so counts and shares are approximate.", "A shell's centre is the mean energy of the middle 80% of its filled states, over all its element's atoms, and its marks are the means around their 10% and 90% points. Its count includes its share of the bonds, so a formally empty shell has one too.", "In our tests against measurement (in arXiv:1505.05245 and arXiv:2007.11150), r²SCAN put the d states of Zn and Cd 1.6 to 3.2 eV too high.", "Energies are from the Fermi level, and states are counted down to −17 eV. A shell may have gaps between its marks, so its centre is a mean and needn't be a level. Weight in a distant band can pull a mark far out, and the centre too.", "Densities of states are of both spins, and are converged to about 5%, except beside narrow peaks and in dips. Those at the Fermi level are averaged over about 0.1 eV, so beside a steep edge they take in its tail.", "The rest of the states lies in shells that aren't named, such as most elements' outer s, or in no orbital, as between the atoms. Most metals' empty p shells aren't projected on, so their neighbours' counts and shares take in part of that weight."], "values": {"filled_shells": {"Zr 4d": {"electrons_per_atom": 3.3, "centre_eV": -2.9, "lower_mark_eV": -7.7, "upper_mark_eV": -0.9}, "Zn 3d": {"electrons_per_atom": 10.0, "centre_eV": -8.44, "lower_mark_eV": -9.1, "upper_mark_eV": -7.9}, "Ge 4s": {"electrons_per_atom": 1.4, "centre_eV": -9.16, "lower_mark_eV": -11.6, "upper_mark_eV": -4.5}, "Ge 4p": {"electrons_per_atom": 3.0, "centre_eV": -3.71, "lower_mark_eV": -8.2, "upper_mark_eV": -1.4}}, "states_at_the_fermi_level_per_eV_per_atom": 0.28, "mean_states_per_eV_per_atom_in_ranges_from_the_fermi_level": {"−1.5 to 0 eV": 0.24, "−0.3 to 0 eV": 0.2, "0 to 0.3 eV": 0.42, "0 to 1.5 eV": 0.44}, "shares_at_the_fermi_level_percent": {"Ge 4p": 33, "Zr 4d": 32, "Ge 4s": 7, "Zn 3d": 2, "the rest": 26}, "states_at_the_fermi_level_per_eV_per_atom_of_its_element": {"Zr 4d": 0.46, "Zn 3d": 0.011, "Ge 4s": 0.051, "Ge 4p": 0.23}}, "structure": {"cell": {"a": 3.806, "b": 22.854, "c": 3.809}, "sites": [["Zr", "4c", 0, 0.1548, 0.25], ["Zn", "4c", 0, 0.5426, 0.25], ["Zn", "4c", 0, 0.9585, 0.25], ["Ge", "4c", 0, 0.3782, 0.25], ["Ge", "4c", 0, 0.7499, 0.25]], "relaxed_in": "r²SCAN", "starting_structure": "a calculated one from the Alexandria database"}, "ground_state": {"method": "r²SCAN", "program": "our DFT code", "energy_above_hull_meV_per_atom": 28, "magnetic_order": "none"}, "notes_on_the_results": {"notes": ["Within 1.5 eV of the Fermi level the density of states, per eV and atom and averaged over about 0.1 eV, is highest (0.53) at +0.85 eV. Within 1.5 eV of the Fermi level it is lowest (0.12) at −0.50 eV."]}, "run_times": {"this_property": ["Our DFT code, r²SCAN single point with density of states (10 atoms, 900 k-points, 5,508-point k-mesh for the density of states): 55 s on 16 vCPUs (AMD EPYC)."]}}